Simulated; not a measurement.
{"material": "amorphous SiO₂/largely crystalline HfO₂ with an oxide layer of 75% Tb and 25% Sc", "family": "dipole layers between amorphous silica and largely crystalline hafnia", "design": {"dopant": "Sc", "codopant": "Tb", "share": 75}, "added_cations_1e14_per_cm2": {"Sc": 1.81, "Tb": 5.44}, "method": "Learned potentials made this structure. NEP89 quenched the two films, and PET-MAD relaxed them, and then, with every mass set to 25 u, melted the middle of the stack at 5000 K, held it at 3200 K for 4.5 ps, cooled it to 1400 K in 9 ps and then to 100 K, and relaxed it. r²SCAN in our DFT code at 500 eV (PAW, Γ point, dipole correction) then relaxed it for up to 12 steps, towards 0.12 eV/Å. Atoms tagged 0 stayed where the potentials put them, and those tagged 2 moved as one body. The undoped stacks' and crystalline oxides' values were calculated beforehand in our DFT code, with the same PAW files. A threshold shift is the vacuum step of a blank, which is the same stack with a layer of HfO₂, less this stack's. The learned potential is poor for open 4f shells, so it melted Y in place of Tb, and only the DFT relaxation tells the two apart. There Tb is trivalent, with its 4f electrons held in the core, so their levels are left out of the gap.", "check_against_measurements": "This method missed its check: for six elements, differences between mean shifts were 0.32 V off, where 0.25 was allowed and predicting no change gives 0.44. That supports a large change's direction, and not its size. The other quantities are unchecked. Measured with Sc alone, in other stacks: −0.05 V for a whole film of its oxide, with fixed charge taken out (Adachi et al., ECS Transactions 11(4), 157, 2007). No measured shift was compared for Tb.", "limits": "There is no silicon channel, gate metal or fixed charge, and the layer was put at the interface by hand. The potentials have no explicit long-range electrostatics. PET-MAD's energies favour large dipoles more than r²SCAN's do, so it probably exaggerates differences between layers. The slab's free faces can set its gap. The melt's height is fixed by an assumed volume for each oxide, which the added thickness mostly repeats.", "note": "This is one small glass. Its step scatters from glass to glass by 0.6 to 1.2 V, depending on the layer, so only the mean of many is a prediction. A state's shares are as our DFT code divides it among the atoms, and another division would give other shares.", "caution": "Some of these results are doubtful; see the notes after them.", "zero_of_the_shifts": "The blank only adds HfO₂ to HfO₂, which should shift nothing, yet its vacuum step lies 0.26 ± 0.05 V from that of the stack with no layer, for an unknown cause. So the zero of these shifts is unsure by about that much, and those from the blank were mostly more negative than the measured ones. This layer's mean shift is negative from the blank and positive from the stack with no layer, so the calculation doesn't show which way it moves a threshold.", "threshold_shift_of_all_cells_V": {"mean": -0.254, "standard_error": 0.078, "cells": 127, "mean_from_the_stack_with_no_layer": 0.014}, "r2SCAN": {"vacuum_step_hafnia_less_silica_eV": -1.648, "slab_gap_eV": 4.143, "highest_filled_state_shares": {"Si": 0.02, "O": 0.95, "Hf": 0.01, "Sc": 0.0, "Tb": 0.03}, "lowest_empty_state_shares": {"Si": 0.0, "O": 0.39, "Hf": 0.61, "Sc": 0.0, "Tb": 0.0}, "threshold_shift_V": -0.435, "largest_force_left_eV_per_angstrom": 0.088, "dopants": {"Sc": {"effective_coordination_number": 4.93, "oxygen_bond_angstrom": 2.119, "share_of_its_oxygens_on_Si": 0.5, "share_of_its_oxygens_on_Hf": 0.67}, "Tb": {"effective_coordination_number": 5.44, "oxygen_bond_angstrom": 2.269, "share_of_its_oxygens_on_Si": 0.67, "share_of_its_oxygens_on_Hf": 0.44}}, "Si_O_Si_bridges": 37, "oxygens_on_one_Si": 22, "O_O_bonds": 0}, "structure_from_the_learned_potentials": {"cell_angstrom": [10.5, 10.5, 29.0], "elements": "Si Si Si O O Si O Si O O O O O Si O Si O Si O O O Si O O Si O O O O O Si Si Si O Si Si O Si O O O O Si O Si O O O O O Si Si O O O Si Si O O O Si O O Si O O O O O O O O Hf O O O Hf O O O O O O O O O O O Hf Hf O O O O Hf O Hf Hf Hf Hf Hf O O O O Hf O Hf O Hf Hf O O O O Hf O O Hf O Hf Hf Hf O O Hf Hf O Hf Hf O O O O Hf O O O O O O O O O O O O Sc O Tb O Tb Sc O Tb Tb O O O O O O Tb Tb", "tags": "10000010011110101010001000001111110011000001101000111111111011110110100012221221221222211111122111212121121212221121112221122111221221211122122111111111111111111111", "positions_angstrom": [[6.299, 2.571, 16.451], [4.351, 6.326, 8.772], [2.448, 8.462, 7.924], [2.838, 4.144, 6.084], [7.627, 9.33, 5.226], [5.653, 1.527, 7.673], [5.152, 0.781, 8.985], [7.677, 0.293, 5.92], [6.146, 0.677, 6.354], [8.039, 5.953, 15.085], [8.892, 8.373, 14.687], [3.804, 6.18, 10.294], [4.968, 5.803, 15.004], [7.079, 5.138, 6.026], [5.297, 3.088, 17.765], [1.261, 4.443, 6.333], [2.075, 4.086, 10.441], [0.442, 7.311, 6.274], [0.222, 1.793, 11.855], [1.574, 8.473, 6.54], [0.241, 3.421, 5.532], [9.214, 2.897, 5.848], [8.601, 6.891, 12.487], [8.537, 1.519, 5.189], [8.112, 7.9, 5.856], [5.745, 7.101, 8.614], [7.882, 7.853, 7.477], [10.353, 6.924, 7.725], [0.468, 5.993, 9.994], [3.644, 10.233, 14.831], [0.16, 7.4, 9.278], [0.557, 10.191, 16.648], [8.331, 7.539, 11.025], [1.969, 6.038, 12.245], [7.291, 6.694, 8.466], [4.309, 4.074, 6.762], [4.643, 9.139, 10.423], [5.69, 8.982, 11.665], [3.362, 9.729, 8.272], [4.557, 2.524, 7.074], [8.149, 4.062, 5.464], [8.451, 0.153, 7.338], [8.473, 1.536, 8.206], [9.637, 8.172, 10.273], [3.983, 10.374, 9.629], [7.405, 5.312, 7.618], [1.433, 8.375, 9.191], [3.285, 7.091, 7.838], [7.002, 2.208, 8.276], [9.685, 7.836, 5.422], [3.25, 1.237, 14.616], [8.982, 6.869, 14.081], [7.919, 6.4, 9.916], [6.04, 3.208, 14.978], [9.994, 3.6, 10.121], [9.464, 2.274, 10.936], [3.016, 5.217, 11.305], [9.012, 1.281, 9.717], [1.693, 1.537, 14.141], [4.376, 4.826, 8.196], [1.528, 5.821, 13.795], [1.619, 0.842, 16.956], [10.463, 6.142, 14.129], [0.705, 4.476, 9.545], [0.984, 4.418, 7.953], [3.025, 0.782, 10.524], [3.911, 4.239, 12.224], [9.368, 2.627, 7.446], [5.824, 10.398, 12.405], [7.318, 6.586, 5.291], [1.026, 5.926, 5.696], [5.529, 4.662, 5.836], [1.924, 7.048, 16.667], [3.876, 6.355, 21.988], [6.363, 1.109, 23.747], [3.876, 9.854, 21.99], [6.375, 6.564, 16.132], [6.405, 6.355, 21.79], [1.158, 6.351, 21.811], [2.083, 4.378, 14.31], [6.362, 4.606, 23.745], [3.563, 1.101, 23.808], [5.253, 1.189, 19.858], [8.803, 8.103, 23.811], [1.117, 4.602, 23.768], [6.363, 8.111, 23.74], [9.132, 2.848, 21.996], [5.195, 7.947, 20.188], [6.823, 10.013, 19.615], [3.93, 4.494, 18.5], [7.82, 6.55, 17.719], [3.59, 2.295, 15.845], [2.94, 2.596, 18.657], [6.405, 9.862, 21.786], [2.414, 6.352, 23.391], [0.254, 3.409, 18.001], [1.008, 6.205, 19.738], [1.182, 3.009, 19.663], [10.25, 1.1, 22.291], [4.144, 8.299, 18.556], [7.656, 9.853, 23.375], [2.292, 7.516, 18.819], [1.159, 9.853, 21.81], [7.771, 4.583, 19.458], [5.209, 4.652, 20.129], [2.414, 2.851, 23.39], [7.958, 9.466, 17.643], [10.247, 4.6, 22.293], [0.025, 8.082, 20.143], [7.655, 6.353, 23.378], [2.414, 9.852, 23.391], [9.132, 9.851, 21.994], [7.788, 8.08, 19.877], [7.869, 1.111, 19.708], [6.407, 2.851, 21.788], [1.21, 9.856, 19.698], [5.395, 9.777, 18.179], [10.418, 4.597, 20.239], [7.655, 2.849, 23.377], [3.563, 8.102, 23.807], [4.994, 4.605, 22.272], [4.302, 1.084, 18.007], [6.658, 6.188, 19.64], [1.16, 2.846, 21.809], [3.878, 2.854, 21.992], [9.112, 8.025, 18.404], [7.842, 9.816, 15.633], [10.034, 3.38, 15.372], [4.993, 8.106, 22.269], [4.995, 1.104, 22.271], [2.438, 4.791, 19.828], [1.119, 8.104, 23.768], [8.801, 4.599, 23.809], [10.476, 9.654, 18.141], [10.248, 8.102, 22.293], [5.248, 6.236, 18.052], [2.607, 5.088, 17.06], [6.276, 8.398, 15.519], [1.119, 1.104, 23.768], [8.805, 1.099, 23.81], [3.034, 10.071, 18.968], [9.133, 6.352, 21.999], [3.562, 4.604, 23.806], [4.104, 1.99, 13.4], [5.933, 1.0, 16.576], [8.311, 2.448, 12.074], [7.678, 2.97, 17.154], [6.852, 2.812, 19.636], [1.088, 8.762, 16.137], [1.514, 3.053, 16.241], [2.328, 6.93, 14.66], [6.403, 1.75, 13.039], [4.207, 4.078, 14.326], [0.464, 1.128, 20.113], [2.402, 2.202, 11.895], [4.189, 8.218, 14.443], [9.799, 0.212, 15.774], [7.18, 8.638, 11.065], [3.737, 7.854, 16.654], [7.772, 0.856, 14.396], [5.151, 7.826, 12.624], [0.057, 6.495, 17.86], [9.818, 1.757, 14.032], [9.104, 4.517, 17.1]]}, "structure_after_r2SCAN": {"cell_angstrom": [10.5, 10.5, 29.0], "elements": "Si Si Si O O Si O Si O O O O O Si O Si O Si O O O Si O O Si O O O O O Si Si Si O Si Si O Si O O O O Si O Si O O O O O Si Si O O O Si Si O O O Si O O Si O O O O O O O O Hf O O O Hf O O O O O O O O O O O Hf Hf O O O O Hf O Hf Hf Hf Hf Hf O O O O Hf O Hf O Hf Hf O O O O Hf O O Hf O Hf Hf Hf O O Hf Hf O Hf Hf O O O O Hf O O O O O O O O O O O O Sc O Tb O Tb Sc O Tb Tb O O O O O O Tb Tb", "tags": "10000010011110101010001000001111110011000001101000111111111011110110100012221221221222211111122111212121121212221121112221122111221221211122122111111111111111111111", "positions_angstrom": [[6.54, 2.509, 16.198], [4.351, 6.326, 8.772], [2.448, 8.462, 7.924], [2.838, 4.144, 6.084], [7.627, 9.33, 5.226], [5.653, 1.527, 7.673], [5.167, 0.781, 8.994], [7.677, 0.293, 5.92], [6.146, 0.677, 6.354], [8.206, 5.844, 14.963], [9.068, 8.283, 14.732], [3.809, 6.204, 10.274], [5.188, 5.637, 14.942], [7.079, 5.138, 6.026], [5.546, 3.048, 17.49], [1.261, 4.443, 6.333], [2.097, 4.073, 10.371], [0.442, 7.311, 6.274], [0.27, 1.789, 11.783], [1.574, 8.473, 6.54], [0.241, 3.421, 5.532], [9.214, 2.897, 5.848], [8.78, 6.874, 12.46], [8.537, 1.519, 5.189], [8.112, 7.9, 5.856], [5.745, 7.101, 8.614], [7.882, 7.853, 7.477], [10.353, 6.924, 7.725], [0.458, 5.998, 9.992], [3.803, 10.314, 15.042], [0.175, 7.404, 9.267], [0.739, 10.211, 16.471], [8.396, 7.538, 11.032], [2.0, 5.995, 12.14], [7.291, 6.694, 8.466], [4.309, 4.074, 6.762], [4.77, 9.115, 10.386], [5.704, 8.764, 11.67], [3.362, 9.729, 8.272], [4.557, 2.524, 7.074], [8.149, 4.062, 5.464], [8.451, 0.153, 7.338], [8.473, 1.536, 8.206], [9.652, 8.199, 10.236], [4.032, 10.322, 9.622], [7.405, 5.312, 7.618], [1.45, 8.37, 9.196], [3.285, 7.091, 7.838], [7.002, 2.208, 8.276], [9.685, 7.836, 5.422], [3.388, 1.241, 14.532], [9.165, 6.817, 14.049], [7.909, 6.428, 9.929], [6.244, 3.037, 14.685], [9.994, 3.607, 10.094], [9.498, 2.263, 10.886], [3.06, 5.177, 11.232], [9.05, 1.25, 9.689], [1.834, 1.522, 14.046], [4.376, 4.826, 8.196], [1.714, 5.833, 13.714], [1.748, 0.9, 16.811], [10.674, 6.159, 14.154], [0.707, 4.487, 9.533], [0.984, 4.418, 7.953], [3.068, 0.671, 10.555], [3.977, 4.173, 12.087], [9.368, 2.627, 7.446], [5.63, 9.987, 12.738], [7.318, 6.586, 5.291], [1.026, 5.926, 5.696], [5.529, 4.662, 5.836], [2.134, 7.084, 16.465], [4.181, 6.31, 21.767], [6.668, 1.064, 23.526], [4.181, 9.81, 21.768], [6.552, 6.525, 15.978], [6.71, 6.31, 21.569], [1.463, 6.306, 21.59], [2.287, 4.394, 14.202], [6.667, 4.562, 23.523], [3.869, 1.056, 23.587], [5.517, 1.156, 19.607], [9.108, 8.058, 23.589], [1.423, 4.557, 23.546], [6.668, 8.067, 23.519], [9.437, 2.803, 21.775], [5.475, 7.918, 19.965], [7.07, 9.978, 19.389], [4.181, 4.453, 18.28], [8.031, 6.562, 17.538], [3.794, 2.381, 15.66], [3.206, 2.566, 18.442], [6.71, 9.817, 21.565], [2.72, 6.307, 23.17], [0.47, 3.411, 17.848], [1.292, 6.157, 19.512], [1.454, 2.955, 19.45], [10.555, 1.055, 22.069], [4.385, 8.269, 18.353], [7.961, 9.808, 23.154], [2.496, 7.6, 18.64], [1.464, 9.808, 21.589], [8.025, 4.538, 19.173], [5.497, 4.584, 19.902], [2.719, 2.806, 23.169], [8.167, 9.457, 17.539], [10.552, 4.555, 22.072], [0.277, 8.031, 19.941], [7.961, 6.308, 23.156], [2.72, 9.807, 23.17], [9.437, 9.806, 21.773], [8.061, 8.03, 19.721], [8.114, 1.079, 19.508], [6.712, 2.806, 21.567], [1.479, 9.796, 19.472], [5.626, 9.73, 17.954], [10.7, 4.574, 20.034], [7.96, 2.804, 23.156], [3.868, 8.057, 23.586], [5.299, 4.56, 22.05], [4.531, 1.03, 17.751], [6.923, 6.157, 19.427], [1.465, 2.802, 21.587], [4.183, 2.809, 21.771], [9.355, 8.0, 18.235], [7.976, 9.79, 15.539], [10.22, 3.416, 15.201], [5.298, 8.061, 22.048], [5.3, 1.06, 22.049], [2.729, 4.757, 19.64], [1.424, 8.059, 23.547], [9.107, 4.554, 23.587], [10.698, 9.621, 17.955], [10.553, 8.058, 22.072], [5.479, 6.212, 17.874], [2.803, 5.13, 16.941], [6.449, 8.358, 15.347], [1.424, 1.059, 23.546], [9.11, 1.054, 23.588], [3.288, 10.075, 18.737], [9.438, 6.307, 21.777], [3.867, 4.559, 23.584], [4.213, 1.868, 13.236], [6.213, 0.927, 16.348], [8.32, 2.405, 11.985], [7.929, 2.909, 16.851], [7.086, 2.765, 19.426], [1.334, 8.819, 15.924], [1.693, 3.093, 16.078], [2.58, 6.963, 14.474], [6.462, 1.51, 12.891], [4.41, 4.013, 14.157], [0.744, 1.076, 19.903], [2.459, 2.197, 11.826], [4.43, 8.38, 14.279], [9.934, 0.194, 15.641], [7.264, 8.664, 11.176], [3.981, 7.811, 16.464], [7.93, 0.698, 14.164], [5.183, 7.478, 12.446], [0.298, 6.496, 17.655], [9.907, 1.751, 13.931], [9.297, 4.53, 16.954]]}, "notes_on_the_results": {"known_limit": "Where our DFT code holds a lanthanide's 4f shell in the core, it uses pslibrary's PAW files with an added f projector. That projector was set by agreement with VASP, so a repeat in VASP isn't wholly independent. "}, "run_times": ["melt and quench of 2 cells with the learned potential PET-MAD, 64 runs (164 atoms): 1,965 to 4,419 s each on 4 vCPUs (AMD EPYC, Intel Xeon).", "r²SCAN relaxation in our DFT code, 128 runs (164 atoms): 109 to 863 s each on 16 vCPUs (AMD EPYC, Intel Xeon).", "HSE06 single point in our DFT code, 4 runs (164 atoms): 542 to 845 s each on 16 vCPUs (AMD EPYC, Intel Xeon)."]}